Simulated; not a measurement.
{"formula": "Ba2Hg3Pd7O14", "space_group": "C2/m", "property": "orbital make-up of the electronic states", "method": {"name": "r²SCAN, with Löwdin's projections of the states", "program": "our DFT code", "known_error": "In our tests on 61 crystals, our DFT code and VASP agreed within 0.05 eV on a centre and 1 point on a share nine times in ten, but another choice of orbitals often changes a share by 10 to 60% of itself, and typically moves a centre by 0.1 eV, or by 0.3 for an early metal's d and 0.7 for a metal's p."}, "notes": ["Our DFT code projects the states on free atoms' orbitals, made orthogonal by Löwdin's method, and our own script averages over energy, so counts and shares are approximate.", "A shell's centre is the mean energy of the middle 80% of its filled states, over all its element's atoms, and its marks are the means around their 10% and 90% points. Its count includes its share of the bonds, so a formally empty shell has one too.", "What a shell has below the lowest energy that is counted, as in the 2s bands of N, O and F, is left out, so its count can be short.", "Energies are from the Fermi level, and states are counted down to −12 eV, or −17 for Ba 5p and Hg 5d. A shell may have gaps between its marks, so its centre is a mean and needn't be a level. Weight in a distant band can pull a mark far out, and the centre too.", "Densities of states are of both spins, and are converged to about 5%, except beside narrow peaks and in dips. Those at the Fermi level are averaged over about 0.1 eV, so beside a steep edge they take in its tail.", "The rest of the states lies in shells that aren't named, such as most elements' outer s, or in no orbital, as between the atoms. Most metals' empty p shells aren't projected on, so their neighbours' counts and shares take in part of that weight.", "The empty d shell of Ba is projected on for the shares, and not for the counts.", "The d shell of Ba is wide enough to take in part of the neighbours' states, so its weight at the Fermi level can be too high.", "These states are calculated without spin–orbit coupling, which would split Ba 5p and Hg 5d.", "The remaining notes are on the crystal's structure and ground state.", "Without a U, r²SCAN can turn an insulating oxide or halide with moments into a metal.", "r²SCAN can give a metal moments that are too large, or that the real one lacks, and can choose the wrong order."], "structure": {"cell": {"a": 10.615, "b": 6.285, "c": 10.943, "beta": 90.62}, "sites": [["Ba", "4i", 0.4935, 0, 0.2058], ["Hg", "2a", 0, 0, 0], ["Hg", "4i", 0.1755, 0, 0.6955], ["Pd", "2c", 0, 0, 0.5], ["Pd", "4e", 0.25, 0.25, 0], ["Pd", "4f", 0.25, 0.25, 0.5], ["Pd", "4i", 0.1687, 0, 0.2786], ["O", "4i", 0.0077, 0, 0.185], ["O", "4i", 0.3128, 0, 0.401], ["O", "4i", 0.3629, 0, 0.9914], ["O", "8j", 0.0924, 0.2152, 0.3962], ["O", "8j", 0.2527, 0.2288, 0.1843]], "relaxed_in": "r²SCAN", "starting_structure": "a measured one from the Crystallography Open Database"}, "values": {"filled_shells": {"Ba 5p": {"electrons_per_atom": 5.9, "centre_eV": -12.01, "lower_mark_eV": -12.2, "upper_mark_eV": -11.2}, "Hg 5d": {"electrons_per_atom": 9.8, "centre_eV": -7.11, "lower_mark_eV": -7.9, "upper_mark_eV": -4.9}, "Pd 4d": {"electrons_per_atom": 8.3, "centre_eV": -3.79, "lower_mark_eV": -7.0, "upper_mark_eV": -1.3}, "O 2p": {"electrons_per_atom": 4.9, "centre_eV": -4.13, "lower_mark_eV": -7.2, "upper_mark_eV": -1.5}}, "states_at_the_fermi_level_per_eV_per_atom": 0.12, "mean_states_per_eV_per_atom_in_ranges_from_the_fermi_level": {"−1.5 to 0 eV": 0.4, "−0.3 to 0 eV": 0.13, "0 to 0.3 eV": 0.11, "0 to 1.5 eV": 0.36}, "shares_at_the_fermi_level_percent": {"O 2p": 44, "Pd 4d": 38, "Ba 5d": 2, "the rest": 16}, "states_at_the_fermi_level_per_eV_per_atom_of_its_element": {"Ba 5d": 0.035, "Hg 5d": 0.005, "Pd 4d": 0.16, "O 2p": 0.096}}, "ground_state": {"method": "r²SCAN", "program": "our DFT code", "energy_above_hull_meV_per_atom": 0, "magnetic_order": "ferromagnetic"}, "notes_on_the_results": {"notes": ["Within 1.5 eV of the Fermi level the density of states, per eV and atom and averaged over about 0.1 eV, is highest (0.90) at +1.15 eV. It stays above half of that from +1.02 to +1.33 eV. Within 1.5 eV of the Fermi level it is lowest (0.10) at +0.15 eV."]}, "run_times": {"this_property": ["Our DFT code, r²SCAN single point with density of states, 2 runs (26 atoms, 196 k-points, 864-point k-mesh for the density of states, spin-polarised): 5.4 to 7.1 min each on 16 vCPUs (AMD EPYC).", "Of these, the runs added for the analysis of the shells (methods run: r²SCAN) used 1.9 vCPU-hours.", "Of these, the runs added for the analysis of the Fermi level (methods run: r²SCAN) used 86 vCPU-minutes.", "A calculation may also rest on runs that weren't added for it."]}}